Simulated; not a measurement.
{"formula": "Co5AlO8", "space_group": "R-3m", "property": "orbital make-up of the electronic states", "method": {"name": "r²SCAN+U (U = 2.3 eV on Co), with Löwdin's projections of the states", "program": "our DFT code", "known_error": "In our tests on eleven compounds of Cr to Ni, VASP's U, which acts on other orbitals than our DFT code's, gave the d states 1 to 9 points more of the valence edge, in one made the lowest empty state another band's, and moved the d states' centre up by up to 0.4 eV and the anion's p down by up to 0.6 in the five where those were compared, while another choice of orbitals often changes a share by 10 to 60% of itself."}, "notes": ["Our DFT code projects the states on free atoms' orbitals, made orthogonal by Löwdin's method, and our own script averages over energy, so counts and shares are approximate.", "A shell's centre is the mean energy of the middle 80% of its filled states, over all its element's atoms, and its marks are the means around their 10% and 90% points. Its count includes its share of the bonds, so a formally empty shell has one too.", "What a shell has below the lowest energy that is counted, as in the 2s bands of N, O and F, is left out, so its count can be short.", "Energies are from the valence-band top, and states are counted down to −12 eV. A shell may have gaps between its marks, so its centre is a mean and needn't be a level. Weight in a distant band can pull a mark far out, and the centre too.", "The U lowers the filled states of the shell that it acts on and raises the empty ones, so these figures depend on its size.", "The shares of the highest filled and the lowest empty state are means over any states that are degenerate with them. Those within 0.3 eV can differ, since a flatter band nearby can outweigh that state.", "The rest of the states lies in shells that aren't named, such as most elements' outer s, or in no orbital, as between the atoms. Most metals' empty p shells aren't projected on, so their neighbours' counts and shares take in part of that weight.", "The remaining notes are on the crystal's structure and ground state.", "In our tests on oxides, the gap in r²SCAN with a U missed measured ones by 0.5 eV on average, and was about as often too wide as too narrow.", "r²SCAN+U can choose the wrong magnetic order, or give one to a crystal that really has none."], "caution": "The crystal's structure or ground state is in some doubt; see the notes after the results.", "values": {"filled_shells": {"Co 3d": {"electrons_per_atom": 7.2, "centre_eV": -2.21, "lower_mark_eV": -5.3, "upper_mark_eV": -0.4}, "Al 3p": {"electrons_per_atom": 0.6, "centre_eV": -4.92, "lower_mark_eV": -6.3, "upper_mark_eV": -1.7}, "O 2p": {"electrons_per_atom": 5.1, "centre_eV": -3.67, "lower_mark_eV": -6.1, "upper_mark_eV": -0.9}}, "shares_within_0.3_eV_of_the_valence_band_top_percent": {"Co 3d": 68, "O 2p": 31, "the rest": 1}, "shares_within_0.3_eV_of_the_conduction_band_bottom_percent": {"Co 3d": 73, "O 2p": 14, "Al 3p": 2, "the rest": 11}, "shares_of_the_highest_filled_state_percent": {"Co 3d": 69, "O 2p": 30, "the rest": 1}, "shares_of_the_lowest_empty_state_percent": {"Co 3d": 74, "O 2p": 9, "Al 3p": 3, "the rest": 14}}, "structure": {"cell": {"a": 5.738, "c": 13.932}, "sites": [["Co", "6c", 0, 0, 0.3763], ["Co", "9d", 0.5, 0, 0.5], ["Al", "3a", 0, 0, 0], ["O", "6c", 0, 0, 0.2363], ["O", "18h", 0.1473, 0.8527, 0.0868]], "relaxed_in": "r²SCAN+U (U = 2.3 eV on Co)", "starting_structure": "a guess, made by putting other elements into another crystal's structure, and relaxing or resizing it with learned potentials"}, "ground_state": {"method": "r²SCAN+U", "program": "our DFT code", "energy_above_hull_meV_per_atom": 0, "magnetic_order": "antiferromagnetic"}, "notes_on_the_results": {"notes": ["The remaining notes are on the crystal's structure and ground state.", "The electrons with a U may settle in several states, and this is the lowest that a search found in this cell."]}, "run_times": {"this_property": ["Our DFT code, r²SCAN+U single point with density of states (28 atoms, 5×5×5 k-mesh, 12×12×12 k-mesh for the density of states, spin-polarised): 1.9 min on 16 vCPUs (AMD EPYC)."]}}